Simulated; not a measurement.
{"step": "NHN* → NH* + N*", "face": "Mo(111)", "about": "Part of a network of reactions for the thermal atomic layer deposition of Mo on itself. The slab was cut from the crystal at rev-vdW-DF2's lattice (a = 3.149 Å), and is 9.7 Å thick, with its lowest 50% of atoms held. In rev-vdW-DF2 its surface energy is 8% above that of the lowest face that was tried, (110). In rev-vdW-DF2's tests of this slab with Cl, CO and an adatom, a finer k-mesh than the energies' moved an energy of adsorption by up to 0.03 eV (1.5%), a wider cell (where the site was the same) by 0.010 eV (0.6%), and more held layers by 0.06 eV (3.7%), where the percentages are of those energies' mean size.", "method": "Plane-wave PAW DFT in our DFT code. rev-vdW-DF2 made the structures and vibrations, from starts that learned potentials proposed, and r²SCAN+rVV10, optB88-vdW and RPBE are single points on those structures. optB88-vdW is close kin to rev-vdW-DF2, so their agreement shows little, and RPBE has no dispersion, so it binds large fragments too weakly. A star marks what is adsorbed. Each fragment is alone in its cell on a clean face, where a film that grows is crowded and rough. Energies are electronic, with no zero-point energy unless they say so. The slab is Mo84, with its lowest 42 atoms held, in a cell of 1.20 nm² by 25 Å, with a dipole correction. Its k-mesh is 2×2 shifted for structures and 3×3 shifted for energies, which are extrapolated from a Gaussian smearing of 0.2 eV. Each energy had a search for lower electronic states. rev-vdW-DF2's also tested for a magnet, and the other methods have spin only where it found one. Wavenumbers are with the slab held still, so by the reduced mass the stretch of a bond to one of its atoms is too low, by up to about half where that atom is much the lighter. Reactants and products are each at their lowest found, and apart, from runs that aren't among those timed here. Atoms count as bonded within 1.22 times the sum of their covalent radii plus 0.1 Å, and hollows of different stacking aren't told apart.", "search": "The learned potential PET-MAD began 18 scans and 40 guesses with the bonds half made, and refined the lowest, which it also tried at 24 other places. Another learned potential climbed from 32 copies of the lowest tops. DFT tried 1 of the lowest paths, and a lower one may exist. Moves between sites and conformers are taken to be faster than the step. One calculator jumped between all these structures, which is the likely cause of any warning on its trajectory's energy.", "known_errors": ["Against 15 barriers of small molecules on Ru, Rh, Ir and NiAl, derived from measurements (three are those of functionals that match molecular beams, one of them RPBE), the mean absolute error was 0.41 eV (46% of the mean size) in rev-vdW-DF2, 0.50 (55%) in r²SCAN+rVV10, 0.35 (39%) in optB88-vdW and 0.16 (18%) in RPBE. On average rev-vdW-DF2 put the 7 from the gas 0.56 eV (77%) too low, the 5 splittings on the surface 0.29 eV (31%) too low and the 3 recombinations 0.28 eV (22%) too high. In rev-vdW-DF2, 29 differences between them of over 0.2 eV (0.87 on average) were 58% off, and 86% had the right sign. So rev-vdW-DF2 missed our pass mark (0.2 eV and 25%, with differences under 50% off and 85% right in sign). RPBE met it. Trends between faces are barely tested. No measured case had a halogen, a precursor or a large ligand, or was on Mo or a silicide.", "A random 162 steps were searched again on PET-MAD alone, about three times as hard and from another seed. In rev-vdW-DF2 its top was over 0.1 eV lower (about 14% of a typical barrier) in 24, and that much higher in 11. Only 10 of the lower ones were converged saddles that lead to the products, and those were at most 0.5 eV lower.", "As a test of the program alone, VASP made r²SCAN+rVV10 single points on the same structures for 1099 steps of smaller fragments without spin. Its barriers differed from our DFT code's by a mean 0.004 eV (0.6% of their mean size), and by at most 0.03."], "outcome": "The top is a saddle that was converged on DFT's forces, with a negative curvature along its mode. DFT relaxations from its two sides gave the structures before and after it. Those could stop at 0.05 eV/Å, so either may be a shelf and no true minimum.", "top_above_the_reactants_eV": {"rev-vdW-DF2": 0.08, "r²SCAN+rVV10": 0.12, "optB88-vdW": 0.08, "RPBE": 0.1, "range": "0.04 eV, of values near zero (0.04 eV without RPBE)"}, "reaction_energy_eV": {"rev-vdW-DF2": -1.97, "r²SCAN+rVV10": -2.04, "optB88-vdW": -1.96, "RPBE": -1.87, "range": "0.17 eV, 9% of their mean size (0.08 eV without RPBE)", "signs": "agree"}, "rates": {"about": "By transition-state theory, at kT/h over the highest in free energy of the top and the two sides, with no tunnelling, diffusion or count of equivalent paths. Where two fragments meet, a constant is per site, and is to be multiplied by both coverages. The adsorbate's atoms vibrate harmonically on a rigid slab, with imaginary modes and those under 50 cm⁻¹ raised to that, which understates the entropy of what is loosely bound.", "°C": [200, 300, 400], "forward": {"rev-vdW-DF2_zero_point_change_to_the_top_eV": -0.05, "rev-vdW-DF2_prefactor_over_the_top_at_300_°C_per_s": "7.6e+12", "log10_rate_constant_per_s": {"rev-vdW-DF2": [12.4, 12.6, 12.7], "r²SCAN+rVV10": [12.1, 12.2, 12.4], "optB88-vdW": [12.5, 12.6, 12.7], "RPBE": [12.3, 12.4, 12.5], "range": [0.4, 0.4, 0.3], "range_without_RPBE": [0.4, 0.4, 0.3]}}, "backward": {"rev-vdW-DF2_zero_point_change_to_the_top_eV": -0.02, "rev-vdW-DF2_prefactor_over_the_top_at_300_°C_per_s": "9.5e+12", "log10_rate_constant_per_s": {"rev-vdW-DF2": [-8.7, -4.9, -2.2], "r²SCAN+rVV10": [-9.8, -5.8, -3.0], "optB88-vdW": [-8.5, -4.7, -2.1], "RPBE": [-7.8, -4.2, -1.6], "range": [2.0, 1.6, 1.4], "range_without_RPBE": [1.3, 1.1, 0.9]}}}, "in_rev-vdW-DF2": {"apart": {"NHN*": "N to 4 Mo; N to 3 Mo", "NH*": "N to 4 Mo", "N*": "N to 4 Mo"}, "along_the_path": {"before": {"eV_against_the_top_on_the_structures_mesh": -0.09, "parting_N1–N2_Å": 1.47, "bonded": "N to 4 Mo; N to 3 Mo"}, "top": {"eV_against_the_top_on_the_structures_mesh": 0.0, "parting_N1–N2_Å": 1.7, "bonded": "N to 4 Mo; N to 3 Mo"}, "after": {"eV_against_the_top_on_the_structures_mesh": -1.75, "parting_N1–N2_Å": 2.75, "bonded": "N to 4 Mo; N to 3 Mo"}}, "at_the_top": {"bonds_to_the_slab_Å": {"N1–Mo(s)": [2.11, 2.13, 2.19, 2.24], "N2–Mo(s)": [2.25, 2.26, 2.3]}, "own_bonds_Å": {"N1–N2": 1.7, "N2–H3": 1.03}, "bader_charge_e": -1.58, "bader_charges_e": {"N1": -0.99, "N2": -0.94, "H3": 0.36}, "work_function_eV": {"clean": 4.27, "with_it": 4.05}, "d_band_centre_of_the_bonded_atoms_when_clean_eV": -0.16, "largest_move_of_a_slab_atom_Å": 0.21, "wavenumbers_cm-1": "495i 265 274 391 417 441 704 978 3265", "structure_Å": "N1 0.00 0.00 0.40; N2 1.08 -1.16 0.99; H3 0.97 -1.20 2.01; Mo(s) 0.74 -0.12 -1.57; Mo(s) -1.93 0.34 -0.69; Mo(s) -0.84 -1.98 0.02; Mo(s) -0.04 2.10 0.02; Mo(s) 1.61 -2.63 -0.64; Mo(s) 3.06 -0.58 0.05"}}, "run_times": ["a search for a fragment's poses with the learned potential PET-MAD (87 atoms): 123 s on 16 vCPUs (AMD EPYC).", "a search for a step's saddles with the learned potential PET-MAD (87 atoms): 864 s on 16 vCPUs (Intel Xeon).", "rev-vdW-DF2 search for a saddle and its ends in our DFT code, with the learned potential PET-MAD choosing the steps (87 atoms): 414 s on 16 vCPUs (Intel Xeon).", "rev-vdW-DF2 relaxation of a slab in our DFT code (84 atoms): 71 s on 16 vCPUs (Intel Xeon).", "rev-vdW-DF2 single point on a slab in our DFT code, with a search for lower electronic states, 3 runs (84 to 87 atoms): 55 to 929 s each on 16 vCPUs (AMD EPYC, Intel Xeon).", "r²SCAN+rVV10 single point on a slab in our DFT code, with a search for lower electronic states, 2 runs (84 to 87 atoms): 183 to 606 s each on 16 vCPUs (AMD EPYC, Intel Xeon).", "optB88-vdW single point on a slab in our DFT code, with a search for lower electronic states, 2 runs (84 to 87 atoms): 81 to 91 s each on 16 vCPUs (AMD EPYC, Intel Xeon).", "RPBE single point on a slab in our DFT code, with a search for lower electronic states, 2 runs (84 to 87 atoms): 101 to 168 s each on 16 vCPUs (Intel Xeon).", "searches for saddles and their ends with a learned potential, and not DFT (87 atoms): 7 s on one shared H100.", "rev-vdW-DF2 force constants of an adsorbate by finite differences in our DFT code (87 atoms): 309 s on 16 vCPUs (AMD EPYC)."]}